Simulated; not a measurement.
{"series": "A molecule parts over two of the surface's atoms (the etchant: HF; the surface: aminated monoclinic HfO₂(001), with 3.8 bridging NH₂ and 3.8 bridging OH per nm²; the atoms to which its halves are drawn: Hf and OH)", "what_changes": "the proton's relay", "about": "These values are gathered from the members' own records, and the series may have further members that aren't given here. A pair of members is compared in the methods that have both. The methods disagree on it if two put it in opposite orders, each by more than any stated margin, and it's otherwise too close to tell if one is within that margin. Signs are counted likewise. A percentage is null where the mean size is within the margin. Agreement between methods doesn't show that they're right.", "quantities": [{"quantity": "the reaction energy, in eV", "methods_and_checks": ["Plane-wave PAW DFT on slabs in the DFT code, with no zero-point terms. A learned potential proposed the structures, r²SCAN+rVV10 converged them, and any other method is a single point on those. This sort of step hasn't been checked against measurements. Where 17 saddles from the same search were set against experiments, mostly for small molecules on silicon and metals, r²SCAN+rVV10's energy from the gas was off by 0.38 eV on average (70% of their mean size), and too low in 16. RPBE has no dispersion term, so can put a state that dispersion binds, as it does a large adsorbed molecule, far too high. The methods' agreement is therefore also counted without it. A relay comes back unchanged, so it can't change this energy. Any differences here only show which forms of the surface and the product each case's search found."], "members": [{"member": "HF", "note": "Its own record lists a doubt.", "r²SCAN+rVV10": -0.32, "HSE06-D3(BJ)": -0.25, "rev-vdW-DF2": -0.28, "RPBE": -0.5, "ωB97M-V": -0.29}, {"member": "H₂O", "note": "Its own record lists a doubt.", "r²SCAN+rVV10": -0.32, "HSE06-D3(BJ)": -0.25, "rev-vdW-DF2": -0.28, "RPBE": -0.5, "ωB97M-V": -0.29}, {"member": "NH₃", "note": "Its own record lists a doubt.", "r²SCAN+rVV10": -0.32, "HSE06-D3(BJ)": -0.25, "rev-vdW-DF2": -0.28, "RPBE": -0.5, "ωB97M-V": -0.29}, {"member": "none", "note": "Its own record lists a doubt.", "r²SCAN+rVV10": -0.32, "HSE06-D3(BJ)": -0.25, "rev-vdW-DF2": -0.28, "RPBE": -0.5, "ωB97M-V": -0.29}], "agreement": {"margin": 0.03, "all methods but RPBE": {"on_each_member's_sign": {"agree": 4, "disagree": 0}, "on_each_pair's_order": {"agree": 0, "disagree": 0, "too_close_to_tell": 6}}, "all methods": {"on_each_member's_sign": {"agree": 4, "disagree": 0}, "on_each_pair's_order": {"agree": 0, "disagree": 0, "too_close_to_tell": 6}}, "HSE06-D3(BJ) against r²SCAN+rVV10": {"on_each_member's_sign": {"agree": 4, "disagree": 0}, "on_each_pair's_order": {"agree": 0, "disagree": 0, "too_close_to_tell": 6}, "mean_difference": 0.07, "mean_absolute_difference_as_percent_of_the_mean_size": 21.9, "mean_absolute_difference_in_changes_between_members_as_percent_of_their_mean_size": null}, "rev-vdW-DF2 against r²SCAN+rVV10": {"on_each_member's_sign": {"agree": 4, "disagree": 0}, "on_each_pair's_order": {"agree": 0, "disagree": 0, "too_close_to_tell": 6}, "mean_difference": 0.04, "mean_absolute_difference_as_percent_of_the_mean_size": 12.5, "mean_absolute_difference_in_changes_between_members_as_percent_of_their_mean_size": null}, "ωB97M-V against r²SCAN+rVV10": {"on_each_member's_sign": {"agree": 4, "disagree": 0}, "on_each_pair's_order": {"agree": 0, "disagree": 0, "too_close_to_tell": 6}, "mean_difference": 0.03, "mean_absolute_difference_as_percent_of_the_mean_size": 9.4, "mean_absolute_difference_in_changes_between_members_as_percent_of_their_mean_size": null}, "RPBE against r²SCAN+rVV10": {"on_each_member's_sign": {"agree": 4, "disagree": 0}, "on_each_pair's_order": {"agree": 0, "disagree": 0, "too_close_to_tell": 6}, "mean_difference": -0.18, "mean_absolute_difference_as_percent_of_the_mean_size": 56.2, "mean_absolute_difference_in_changes_between_members_as_percent_of_their_mean_size": null}}}, {"quantity": "the adsorption energy, in eV", "methods_and_checks": ["Plane-wave PAW DFT on slabs in the DFT code, with no zero-point terms. A learned potential proposed the structures, r²SCAN+rVV10 converged them, and any other method is a single point on those. This sort of step hasn't been checked against measurements. Where 17 saddles from the same search were set against experiments, mostly for small molecules on silicon and metals, r²SCAN+rVV10's energy from the gas was off by 0.38 eV on average (70% of their mean size), and too low in 16. RPBE has no dispersion term, so can put a state that dispersion binds, as it does a large adsorbed molecule, far too high. The methods' agreement is therefore also counted without it."], "members": [{"member": "H₂O", "note": "Its own record lists a doubt.", "r²SCAN+rVV10": -1.32, "HSE06-D3(BJ)": -1.17, "rev-vdW-DF2": -1.1, "RPBE": -0.29, "ωB97M-V": -1.24}, {"member": "NH₃", "note": "Its own record lists a doubt.", "r²SCAN+rVV10": -1.84, "HSE06-D3(BJ)": -1.75, "rev-vdW-DF2": -1.61, "RPBE": -0.72, "ωB97M-V": -1.75}, {"member": "none", "note": "Its own record lists a doubt.", "r²SCAN+rVV10": -0.49, "HSE06-D3(BJ)": -0.41, "rev-vdW-DF2": -0.39, "RPBE": -0.07, "ωB97M-V": -0.38}], "agreement": {"margin": 0.03, "all methods but RPBE": {"on_each_member's_sign": {"agree": 3, "disagree": 0}, "on_each_pair's_order": {"agree": 3, "disagree": 0}}, "all methods": {"on_each_member's_sign": {"agree": 3, "disagree": 0}, "on_each_pair's_order": {"agree": 3, "disagree": 0}}, "HSE06-D3(BJ) against r²SCAN+rVV10": {"on_each_member's_sign": {"agree": 3, "disagree": 0}, "on_each_pair's_order": {"agree": 3, "disagree": 0}, "mean_difference": 0.107, "mean_absolute_difference_as_percent_of_the_mean_size": 8.8, "mean_absolute_difference_in_changes_between_members_as_percent_of_their_mean_size": 5.2}, "rev-vdW-DF2 against r²SCAN+rVV10": {"on_each_member's_sign": {"agree": 3, "disagree": 0}, "on_each_pair's_order": {"agree": 3, "disagree": 0}, "mean_difference": 0.183, "mean_absolute_difference_as_percent_of_the_mean_size": 15.1, "mean_absolute_difference_in_changes_between_members_as_percent_of_their_mean_size": 9.6}, "ωB97M-V against r²SCAN+rVV10": {"on_each_member's_sign": {"agree": 3, "disagree": 0}, "on_each_pair's_order": {"agree": 3, "disagree": 0}, "mean_difference": 0.0933, "mean_absolute_difference_as_percent_of_the_mean_size": 7.7, "mean_absolute_difference_in_changes_between_members_as_percent_of_their_mean_size": 2.2}, "RPBE against r²SCAN+rVV10": {"on_each_member's_sign": {"agree": 3, "disagree": 0}, "on_each_pair's_order": {"agree": 3, "disagree": 0}, "mean_difference": 0.857, "mean_absolute_difference_as_percent_of_the_mean_size": 70.4, "mean_absolute_difference_in_changes_between_members_as_percent_of_their_mean_size": 51.9}}}]}